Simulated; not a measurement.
{"material": "amorphous Si₈₃Mg₁₇ oxynitride with 67% N", "nominal_atomic_percent": {"Mg": 7.17, "N": 38.74, "O": 19.08, "Si": 35.01}, "how_its_cells_were_made": "The learned potential PET-MAD-S 1.6 cooled 6 melts of about 98 atoms (starting temperature 3600 to 4300 K) at 79 to 96 K/ps, with its pressure corrected to DFT's, to 45% of their starting temperature, and then to 300 K in a few ps. VASP, in r²SCAN+rVV10 without spin, then relaxed each glass's atoms and volume at 0 K. Springs kept the hot anions from pairing. So fast a quench leaves more disorder than a real glass has, and the composition may really crystallise or unmix.", "cells": 6, "density": {"method": "The volume that VASP's r²SCAN+rVV10 gave after the learned potential's quench.", "known_error": "It was 4% from the measured density (root mean square) in 45 oxide glasses and dense films.", "g_per_cm3": 2.87}, "thermal_conductivity": {"method": "Calculated by the harmonic theory of Allen and Feldman, in r²SCAN+rVV10 without spin, by our plane-wave PAW DFT code. That relaxed each cell's atoms again at its volume, to 0.003 eV/Å, and found its force constants by perturbation theory, at 500 eV and Γ. They were interpolated to 4×4×4 wavevectors, with the long-ranged forces of the Born charges. A mode's diffusivity sums its couplings to the others by the heat flux, and we gave that sum's delta function a Gaussian's standard deviation of 1.6 to 1.7 meV, which is four spacings of the lower half of the modes. The modes have Bose–Einstein statistics, and the structure is frozen at every temperature. Anharmonicity, the long free paths of sound waves, any electrons' heat and a film's interfaces are left out.", "known_error": "It usually reads low, and it failed its check on films. For about 55 bulk oxide glasses at room temperature, it gave a median 0.8 of the measured value, and 0.65 to 1.1 for eight in ten. About a quarter of those were measured as diffusivities, which we multiplied by our own heat capacities. For 19 oxide and nitride films the median was 0.8 too, but that range was 0.5 to 1.6, and it predicted the changes between one laboratory's films no better than assuming none. In–Zn and In–Ga–Zn oxides read 0.45 to 0.75, and no oxide of Hf or Zr could be checked. Other temperatures are nearly unchecked, and the cold values can be much lower still, as Si₃N₄'s was at 100 K.", "numerical_tests": "In tests on three to fourteen oxide cells each, other k-points, a higher cutoff or HSE06 moved the value at 300 K by under 2%. Twice the atoms moved Al₂O₃'s by 2%, and SiO₂'s by −1 ± 8%. VASP's force constants, with our own sum, agreed within 3% in two cells.", "cautions": ["Some of these results are doubtful; see the notes after them."], "at_300_k_w_per_m_k": 1.23, "its_standard_error_over_the_cells": 0.04, "by_cell_at_300_k_w_per_m_k": {"1": 1.25, "2": 1.28, "3": 1.21, "4": 1.29, "5": 1.03, "6": 1.29}, "thermal_diffusivity_at_300_k_mm2_per_s": 0.589, "by_temperature_w_per_m_k": {"100 K": 0.475, "150 K": 0.749, "200 K": 0.956, "250 K": 1.11, "300 K": 1.23, "400 K": 1.38, "500 K": 1.48, "600 K": 1.54}, "notes_on_the_results": {"cautions": ["In cells 1, 2, 4 and 6, halving or doubling the Gaussian changes the value at 100 K by 11 to 14%."]}}, "minimum_thermal_conductivity": {"method": "Cahill and Pohl's formula, for comparison, with the speeds of sound from Voigt's averages of VASP's r²SCAN+rVV10 elastic constants. For those a learned potential proposed how the ions follow a strain.", "known_error": "For about 75 oxides and nitrides, the value at 300 K was a median 1.0 times the measured one, and 0.7 to 1.6 for eight in ten. Such cells' Young's moduli average about a fifth under the measured ones, so the speeds are probably a tenth low.", "longitudinal_and_transverse_speeds_km_per_s": [8.69, 4.99], "at_300_k_w_per_m_k": 1.5, "at_high_temperature_w_per_m_k": 2.0}, "thermodynamics": {"method": "Our harmonic sums over the same r²SCAN+rVV10 modes of our DFT code, at constant volume.", "known_error": "They weren't checked against measurements. They leave out anharmonicity, expansion, the glass transition and the configurational entropy.", "heat_capacity_j_per_g_k": {"100 K": 0.199, "150 K": 0.357, "200 K": 0.499, "250 K": 0.622, "300 K": 0.724, "400 K": 0.876, "500 K": 0.977, "600 K": 1.04}, "vibrational_entropy_at_300_k_j_per_k_and_mole_of_atoms": 11.6, "zero_point_energy_mev_per_atom": 105.0}, "vibrations": {"method": "Our sums over the same harmonic r²SCAN+rVV10 modes and Allen–Feldman diffusivities of our DFT code, with the cells pooled. A participation ratio is 1 where all atoms share a mode's energy equally.", "known_error": "They weren't checked against measurements. In four cells of various glasses, VASP's wavenumbers agreed within about 5 cm⁻¹ (root mean square). So small a cell describes the lowest band poorly, and overstates a localised mode's participation ratio.", "columns": ["per cent of the modes", "their mean diffusivity in mm²/s", "per cent of the conductivity at 300 K", "their mean participation ratio at Γ", "per cent of the infrared intensity at Γ, by the Born charges of every cell"], "by_wavenumber_per_cm": {"0 to 100": [1.8, 1.619, 8.3, 0.23, 0.2], "100 to 200": [9.2, 0.842, 21.6, 0.39, 0.9], "200 to 300": [12.6, 0.704, 22.9, 0.44, 2.0], "300 to 400": [13.4, 0.627, 19.5, 0.48, 3.4], "400 to 500": [12.4, 0.509, 12.8, 0.48, 7.6], "500 to 600": [8.8, 0.401, 6.0, 0.43, 6.6], "600 to 700": [7.6, 0.311, 3.3, 0.34, 6.6], "700 to 800": [7.9, 0.214, 1.9, 0.28, 13.4], "800 to 900": [8.2, 0.225, 1.6, 0.24, 21.9], "900 to 1000": [7.1, 0.228, 1.1, 0.21, 18.0], "1000 to 1100": [6.1, 0.247, 0.7, 0.17, 12.4], "1100 to 1200": [3.7, 0.23, 0.3, 0.09, 5.3], "1200 to 1300": [0.9, 0.12, 0.0, 0.04, 1.4], "1300 to 1400": [0.1, 0.021, 0.0, 0.02, 0.2]}}, "dielectric_response": {"method": "Perturbation theory in r²SCAN+rVV10 by our DFT code, on a shifted 2×2×2 mesh, with the ions' part from the harmonic modes at Γ. One soft mode can dominate that part in a cell, so these are medians over every cell.", "known_error": "These weren't themselves checked against measurements. In 356 oxide cells both constants were a median 2% above those of a method in VASP, whose static constant erred by about 25% against measured oxides. That one was 1.6 to 1.8 times too high for five of nine films with much La or Zr, and only 0.4 to 0.6 of the four highest measured constants, those of Nb₂O₅, SrTa₂O₆, LaLuO₃ and a bismuth borate.", "electronic_dielectric_constant": 3.52, "static_dielectric_constant": 8.07, "mean_born_charges_e": {"Mg": 2.12, "N": -2.33, "O": -1.94, "Si": 3.21}}, "run_times": ["r²SCAN+rVV10 relaxation, perturbation theory with a field and Allen–Feldman sums in our DFT code, 6 runs (97 to 100 atoms): 354 to 479 s each on 16 vCPUs (AMD EPYC)."]}